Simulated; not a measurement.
{"formula": "In2MoO4(TeO3)2", "space_group": "P2_1/c", "property": "point defect", "of": {"defect": "Sn on In's site", "site": ["In", "4e", 0.1811, 0.7408, 0.1252]}, "method": {"name": "HSE06 supercell at one k-point, with the atoms held where r²SCAN+rVV10 left them after a search in PBEsol, and corrected for its size", "program": "VASP 6.6.1, with our DFT code for the band gap and the permittivities, and pydefect 0.10.1 for the correction", "known_error": "Twenty donors' levels were 0.13 eV from measured ones on average, but the eight deeper than 0.1 eV were 0.3 off and the worst 1.2."}, "notes": ["VASP then ran HSE06 on three of the defect's structures and on the perfect cell, with the atoms held. Those are the states that were stable in r²SCAN or might become so, and the hybrid hasn't tested any other charge. The valence-band top is the perfect cell's highest level, moved by r²SCAN's step from its k-point to the true top, and the gap of 3.9 eV is HSE06's by our DFT code. These values leave out spin–orbit coupling, which hardly changes the ground state's gap.", "Only the nearest neighbours are listed, so longer bonds may be left out.", "The remaining notes are on the crystal's structure and ground state.", "In a wide-gap oxide of Ti, V, Nb, Ta, Mo or W, the gap in r²SCAN+rVV10 is typically 0 to 15% below the measured edge of absorption, by our tests."], "caution": "Some of these results are doubtful; see the notes after them.", "structure": {"cell": {"a": 11.97, "b": 5.342, "c": 16.881, "beta": 131.83}, "sites": [["In", "4e", 0.0312, 0.2079, 0.1863], ["In", "4e", 0.1811, 0.7408, 0.1252], ["Mo", "4e", 0.3304, 0.7303, 0.3924], ["Te", "4e", 0.1879, 0.1945, 0.4657], ["Te", "4e", 0.3923, 0.2346, 0.7649], ["O", "4e", 0.0163, 0.1044, 0.9153], ["O", "4e", 0.0824, 0.0486, 0.3256], ["O", "4e", 0.1023, 0.5926, 0.9791], ["O", "4e", 0.189, 0.5306, 0.3732], ["O", "4e", 0.2067, 0.0759, 0.7186], ["O", "4e", 0.2549, 0.5686, 0.779], ["O", "4e", 0.2757, 0.0848, 0.134], ["O", "4e", 0.393, 0.5825, 0.9989], ["O", "4e", 0.3973, 0.5571, 0.2021], ["O", "4e", 0.48, 0.5783, 0.418]], "relaxed_in": "r²SCAN+rVV10", "starting_structure": "a measured one from the Crystallography Open Database"}, "values": {"host_band_gap_eV": 3.92, "stable_charges": [1, 0, -1], "transition_levels": [{"charges": "+1/0", "above_valence_band_eV": 3.18, "below_conduction_band_eV": 0.74}, {"charges": "0/-1", "above_valence_band_eV": 3.58, "below_conduction_band_eV": 0.34}]}, "ground_state": {"method": "r²SCAN+rVV10", "program": "our DFT code", "energy_above_hull_meV_per_atom": 0, "magnetic_order": "none"}, "notes_on_the_results": {"notes": ["Charges from +1 to −1 were calculated, in a supercell of 120 atoms whose images lie 10.7 Å apart. There, at one mean-value k-point, away from Γ, VASP relaxed ten defect structures with PBEsol, and then, with r²SCAN+rVV10, the best at each charge that the defect held. A relaxation stops, often at its first step in the second functional, once it is predicted to gain under 4 meV more in the first or 8 meV in the second, and that gain is counted. One that runs out of steps may have up to 50 meV left. The size correction (after Kumagai and Oba) uses a static permittivity of 11.9 to 19.5 by axis. Of two sites it is on the one that is lowest at a charge of +1, by 0.28 eV in PBEsol. Its other charges were started only there, and on another site its levels may differ.", "As the Fermi level rises through the gap, the defect's charge goes from +1 to 0, then −1. (+1/0) lies 3.18 eV above the valence-band top and 0.74 eV below the conduction-band bottom. (0/−1) lies 3.58 eV above the valence-band top and 0.34 eV below the conduction-band bottom.", "Counting from the valence-band top, the study from r²SCAN+rVV10's energies, in the same gap, has (+1/0) at 2.94 eV; (0/−1) unsettled at 3.73 eV. That study's energy at a charge of 0 isn't plain r²SCAN's, whose self-interaction tends to spread a carrier. The trapped electron's energy is taken from its orbital, as calculated in the same structure without that carrier.", "At a charge of +1, it has 6 O at 2.03 to 2.21 Å, where In had 6 O at 2.11 to 2.34 Å. At a charge of 0, with one unpaired electron and 85% of the atoms' spin on one Mo, it has 6 O at 2.04 to 2.13 Å, where In had 6 O at 2.11 to 2.34 Å. At a charge of −1, it has 6 O at 2.28 to 2.50 Å, where In had 6 O at 2.11 to 2.34 Å.", "With self-interaction taken out, the study in r²SCAN traps an electron 0.98 eV from the conduction-band bottom, at a charge of 0. Methods can differ by half an eV or more on such a carrier, even on one structure.", "In the study in r²SCAN, the last electron at a charge of −1 is bound hardly more deeply, if at all, than one that traps itself in the perfect crystal, which gains 0.64 eV with its self-interaction avoided. So it may belong or pass to the host, and that charge may not be stable. In such a compound of Mo, HSE06's gap may be too wide as well as too narrow, and the levels' depths err with it."]}, "run_times": {"this_property": ["Our DFT code, r²SCAN single point, 2 runs (60 atoms): 42 s (60 k-points) and 2.1 min (12 k-points) on 16 vCPUs (Intel Xeon).", "Our DFT code, r²SCAN single point with band energies, 4 runs (60 atoms): from 67 s (12 k-points, bands at 37 k-points) to 91 s (12 k-points, bands at 20 k-points) on 16 vCPUs (Intel Xeon), summing to 5.1 min.", "Our DFT code, HSE06 single point with band energies (60 atoms, 8 k-points, bands at 1 k-point): 3.9 min on 32 vCPUs (Intel Xeon).", "Our DFT code, r²SCAN DFPT Γ-point phonons, permittivity and Born charges with their ground state (60 atoms, 12 k-points, 144-point k-mesh for the field's response in a reduced basis): 2.1 h on 32 vCPUs (Intel Xeon).", "pydefect, finite-size charge corrections, 17 runs: 2 to 5 s each on 4 vCPUs (Intel Xeon), summing to 53 s.", "Its runs, timed or not, include those on the perfect crystal, and the semilocal search for the defect's structures."]}}